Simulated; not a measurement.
{"formula": "Ca6PtP2", "space_group": "P-62m", "property": "electric field gradients and quadrupole couplings", "method": {"name": "r²SCAN+rVV10", "program": "dft", "known_error": "In our tests on 74 crystals, none a known magnet or with a U, 83 quadrupole couplings lay typically 10% from the measured ones, but small ones can be far off, and in four salts with nearly degenerate d orbitals Fe's Mössbauer splittings were mostly 1.6 to 3 times too large."}, "notes": ["The gradients are for atoms at rest. Vzz is the tensor's principal value of largest size. A coupling is the size of eQVzz/h, for the isotope's tabulated quadrupole moment Q (Stone, IAEA, INDC(NDS)-0833, 2021). A site's number counts its element's sites in the structure's order.", "Spin–orbit coupling is left out, which can move the gradients at and beside Pt. In our tests it moved some heavy elements' by next to nothing, and Bi's in Bi₂Se₃ by over half.", "The gradients are those of the magnetic state, whose order, uneven filling of the orbitals or slight distortion can give a site a gradient or an asymmetry that the structure's symmetry forbids. Where it makes a site's atoms differ, the largest is given. An NQR line leaves out the hyperfine field of that order, which would split it."], "caution": "Some of these results are doubtful; see the notes after them.", "structure": {"cell": {"a": 7.703, "c": 4.424}, "sites": [["Ca", "3f", 0.4137, 0, 0], ["Ca", "3g", 0.7425, 0, 0.5], ["Pt", "1a", 0, 0, 0], ["P", "2d", "1/3", "2/3", 0.5]], "relaxed_in": "r²SCAN+rVV10", "starting_structure": "a calculated one from the Alexandria database"}, "values": {"sites": {"Ca1": {"Vzz_1e21_V_per_m2": 0.71, "asymmetry": 0.1, "Vzz_axis": "along c", "isotope": "43Ca", "quadrupole_coupling_size_MHz": 0.704, "highest_NQR_line_MHz": 0.151}, "Ca2": {"Vzz_1e21_V_per_m2": 1.19, "asymmetry": 0.77, "Vzz_axis": "at right angles to c", "isotope": "43Ca", "quadrupole_coupling_size_MHz": 1.18, "highest_NQR_line_MHz": 0.236}, "Pt": {"Vzz_1e21_V_per_m2": null}, "P": {"Vzz_1e21_V_per_m2": 1.4, "asymmetry": 0.0}}}, "ground_state": {"method": "r²SCAN+rVV10", "program": "dft", "energy_above_hull_meV_per_atom": 70, "magnetic_order": "ferromagnetic", "kind_of_order_is_decided_in_this_method": false}, "notes_on_the_results": {"notes": ["In 10²¹ V/m², Vzz comes out as +24.4 (asymmetry 0.00) at Pt. That isn't given as a value, since it's what is left of large parts that cancel, on which our codes have disagreed.", "At Ca2, a coarser mesh of k-points changes the gradient by 6%.", "At P, a coarser mesh of k-points may change the gradient by up to a quarter, or by 0.04 × 10²¹ V/m² where it is small.", "The remaining notes are on the crystal's structure and ground state.", "The magnetic order is undecided, since a rougher run with opposed spins, which are slight within the atomic spheres, ended near or below parallel spins and wasn't followed up. DFT often gives a metal weak moments that the real one lacks, so this one's may not be real."]}, "run_times": {"this_property": ["r²SCAN+rVV10 single point with electric field gradients, 2 runs (9 atoms, spin-polarised): 56 s (1,215 k-points) and 59 s (2,299 k-points) on 16 vCPUs (AMD EPYC)."]}}